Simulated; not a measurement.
{"formula": "Cr2AlC", "space_group": "P6_3/mmc", "property": "the elastic constants, and the bulk, shear and Young's moduli", "method": {"name": "small strains, starting from the crystal as relaxed in PBEsol", "program": "our DFT code", "run_in": "PBEsol", "as_run": ["Our DFT code strained the relaxed crystal, in PBEsol."], "in_general": "The cell is strained slightly along each independent direction, its atoms are relaxed, and the elastic constants are read from the stresses, in the ground state's own method and magnetic order. The moduli are Hill's means for a dense polycrystal at 0 K. They say how a perfect crystal gives at first, and nothing of when it yields or breaks. Our DFT code, VASP or ABINIT gives the forces and stresses, and our own scripts fit the constants to them. Outside our DFT code they also relax the atoms, and they correct VASP's stress for its cutoff."}, "notes": ["Our DFT code strained the relaxed crystal, in PBEsol."], "values": {"bulk_modulus_in_GPa": 203, "shear_modulus_in_GPa": 146, "Young's_modulus_in_GPa": 353}, "structure": {"cell": {"a": 2.812, "c": 12.598}, "sites": [["Cr", "4f", "1/3", "2/3", 0.5844], ["Al", "2c", "1/3", "2/3", 0.25], ["C", "2a", 0, 0, 0]], "relaxed_in": "PBEsol", "starting_structure": "a calculated one from the Materials Project"}, "notes_on_the_results": {"notes": ["Elastic constants in GPa (atoms relaxed under strains of about 2%, x along a and y in the plane of a and b): C₁₁ = 395, C₁₂ = 90.2, C₁₃ = 119, C₃₃ = 384, C₄₄ = 148.", "A polycrystal, by Hill's mean: bulk modulus 203 GPa, shear modulus 146 GPa, Young's modulus 353 GPa, Poisson's ratio 0.21."]}, "run_times": {"this_calculation": ["Our DFT code, PBEsol relaxation in a fixed cell for the elastic constants, 4 runs (8 atoms, 3,456 k-points): from 9 s (3 steps) to 58 s (4 steps) on 16 vCPUs, summing to 2.2 min."]}}